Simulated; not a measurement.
{"material": "amorphous SiO₂/largely crystalline HfO₂ with an oxide layer of 50% Gd and 50% Tm", "family": "dipole layers between amorphous silica and largely crystalline hafnia", "design": {"dopant": "Tm", "codopant": "Gd", "share": 50}, "added_cations_1e14_per_cm2": {"Gd": 3.63, "Tm": 3.63}, "method": "Learned potentials made this structure. NEP89 quenched the two films, and PET-MAD relaxed them, and then, with every mass set to 25 u, melted the middle of the stack at 5000 K, held it at 3200 K for 4.5 ps, cooled it to 1400 K in 9 ps and then to 100 K, and relaxed it. r²SCAN in VASP at 420 eV (PAW, Γ point, dipole correction) then relaxed it for up to 12 steps, towards 0.12 eV/Å. Atoms tagged 0 stayed where the potentials put them, and those tagged 2 moved as one body. A threshold shift is the vacuum step of a blank, which is the same stack with a layer of HfO₂, less this stack's. The learned potential is poor for open 4f shells, so it melted Y in place of Gd, and only the DFT relaxation tells the two apart. There Gd is trivalent, with its 4f electrons held in the core, so their levels are left out of the gap. The learned potential is poor for open 4f shells, so it melted Lu in place of Tm, and only the DFT relaxation tells the two apart. There Tm is trivalent, with its 4f electrons held in the core, so their levels are left out of the gap. Our DFT code has no PAW file of Eu, Gd or Yb with 4f in the core, so VASP calculated these cells. The undoped ones are our DFT code's.", "check_against_measurements": "This method missed its check: for six elements, differences between mean shifts were 0.32 V off, where 0.25 was allowed and predicting no change gives 0.44. That supports a large change's direction, and not its size. The other quantities are unchecked. Measured with Gd alone, in other stacks: about −0.35 V from a cap of unknown dose, though +0.11 V without the gate's silicon overlayer (Caraveo-Frescas et al., Applied Physics Letters, 2012). No measured shift was compared for Tm.", "limits": "There is no silicon channel, gate metal or fixed charge, and the layer was put at the interface by hand. The potentials have no explicit long-range electrostatics. PET-MAD's energies favour large dipoles more than r²SCAN's do, so it probably exaggerates differences between layers. The slab's free faces can set its gap. The melt's height is fixed by an assumed volume for each oxide, which the added thickness mostly repeats.", "note": "This is one small glass. Its step scatters from glass to glass by 0.6 to 1.2 V, depending on the layer, so only the mean of many is a prediction. A state's shares are of its weight inside VASP's PAW spheres, and another division would give other shares.", "caution": "Some of these results are doubtful; see the notes after them.", "zero_of_the_shifts": "The blank only adds HfO₂ to HfO₂, which should shift nothing, yet its vacuum step lies 0.26 ± 0.05 V from that of the stack with no layer, for an unknown cause. So the zero of these shifts is unsure by about that much, and those from the blank were mostly more negative than the measured ones.", "threshold_shift_of_all_cells_V": {"mean": -0.281, "standard_error": 0.082, "cells": 128, "mean_from_the_stack_with_no_layer": -0.016}, "r2SCAN": {"vacuum_step_hafnia_less_silica_eV": -1.383, "slab_gap_eV": 4.487, "highest_filled_state_shares": {"Si": 0.0, "O": 0.91, "Hf": 0.01, "Tm": 0.06, "Gd": 0.02}, "lowest_empty_state_shares": {"Si": 0.0, "O": 0.15, "Hf": 0.85, "Tm": 0.0, "Gd": 0.0}, "threshold_shift_V": -0.013, "largest_force_left_eV_per_angstrom": 0.207, "dopants": {"Gd": {"effective_coordination_number": 5.89, "oxygen_bond_angstrom": 2.303, "share_of_its_oxygens_on_Si": 0.39, "share_of_its_oxygens_on_Hf": 0.61}, "Tm": {"effective_coordination_number": 5.29, "oxygen_bond_angstrom": 2.21, "share_of_its_oxygens_on_Si": 0.65, "share_of_its_oxygens_on_Hf": 0.45}}, "Si_O_Si_bridges": 39, "oxygens_on_one_Si": 18, "O_O_bonds": 0}, "structure_from_the_learned_potentials": {"cell_angstrom": [10.5, 10.5, 29.0], "elements": "Si O O Si O O O O O O O O O O Si O O O O Si O Si O Si O O O Si O O Si O Si Si O O O O O Si O O Si Si Si Si Si O O O O O O Si Si O O O Si Si Si Si O O O O O O Si Si O O O O Hf O O Hf Hf O O Hf O O O O O Hf Hf O O Hf Hf O O Hf O O O O O Hf O O O Hf Hf Hf O O Hf O O O Hf O O O O O O O O Hf O Hf Hf Hf Hf O O O O O O O O Hf Hf Hf Hf O O O Tm O Gd O O O O Gd Gd O Tm O O Tm O O O Tm Gd O", "tags": "10011111001101001000000010101101100110010001010000011001001111001111100122122122222111111222112121112121222112121222112211221121211122121222111111111111111111111111", "positions_angstrom": [[5.828, 5.048, 9.884], [6.033, 1.217, 6.351], [3.886, 8.082, 8.667], [3.374, 4.821, 11.776], [9.954, 0.248, 12.725], [10.352, 6.958, 11.685], [10.054, 0.434, 9.94], [6.643, 3.614, 10.121], [4.447, 2.524, 8.078], [1.002, 2.716, 5.314], [2.616, 0.75, 12.644], [8.54, 4.387, 11.89], [8.086, 0.843, 8.037], [1.459, 7.711, 9.788], [3.244, 1.565, 8.607], [6.092, 9.52, 7.883], [2.047, 5.632, 11.327], [9.304, 9.105, 8.086], [6.905, 5.936, 6.08], [1.547, 9.244, 5.918], [5.449, 5.414, 8.33], [9.769, 4.477, 8.547], [0.288, 3.91, 7.447], [2.596, 6.413, 6.041], [7.767, 9.906, 10.262], [10.462, 9.365, 5.639], [8.472, 1.944, 11.468], [6.982, 0.121, 7.053], [4.016, 5.604, 13.034], [4.366, 4.771, 10.535], [2.14, 1.703, 5.929], [6.665, 6.172, 10.642], [5.53, 8.383, 15.859], [4.805, 9.402, 8.854], [7.857, 9.764, 5.985], [9.09, 3.323, 9.404], [7.282, 8.495, 12.35], [8.753, 5.523, 7.857], [1.642, 5.239, 5.443], [2.278, 1.984, 11.645], [5.622, 3.816, 6.178], [9.032, 7.354, 6.022], [8.516, 5.862, 6.293], [6.699, 2.104, 15.836], [4.952, 2.414, 6.527], [9.917, 1.162, 11.398], [9.152, 8.893, 6.451], [4.192, 6.049, 6.022], [2.104, 0.169, 5.377], [2.278, 7.878, 5.336], [9.487, 4.816, 5.432], [2.836, 1.826, 10.131], [9.893, 8.285, 13.817], [5.515, 5.344, 6.694], [2.284, 7.912, 8.418], [5.281, 9.38, 10.419], [2.138, 6.531, 7.596], [2.01, 1.713, 7.565], [8.811, 10.306, 9.096], [0.398, 7.183, 13.254], [0.889, 6.39, 10.531], [8.128, 3.366, 10.714], [3.814, 0.082, 8.445], [1.738, 9.137, 7.522], [0.099, 5.393, 9.595], [0.663, 2.205, 11.553], [2.696, 10.432, 15.274], [2.961, 3.326, 12.254], [6.597, 9.618, 11.381], [0.465, 4.179, 5.857], [3.65, 2.209, 5.58], [6.177, 0.201, 12.53], [7.167, 10.127, 23.619], [1.919, 3.116, 23.637], [7.367, 8.233, 19.507], [1.92, 10.12, 23.624], [4.363, 6.613, 23.686], [2.027, 8.538, 19.653], [5.792, 3.116, 22.145], [9.607, 3.12, 23.683], [7.167, 3.123, 23.613], [0.547, 10.121, 22.153], [9.608, 6.623, 23.676], [8.696, 4.95, 17.961], [9.202, 8.546, 18.576], [1.096, 1.129, 17.848], [4.593, 8.728, 14.49], [3.552, 6.934, 14.364], [7.395, 4.771, 19.571], [1.919, 6.623, 23.635], [4.363, 3.11, 23.68], [0.549, 3.122, 22.162], [2.24, 4.942, 19.482], [6.024, 3.074, 19.959], [9.932, 4.87, 21.867], [3.047, 10.206, 17.187], [1.955, 8.368, 21.673], [0.72, 10.124, 20.052], [6.565, 10.091, 19.847], [3.247, 10.055, 19.404], [7.204, 8.37, 21.668], [9.872, 6.565, 18.51], [9.93, 8.372, 21.861], [10.157, 3.672, 15.752], [1.958, 4.873, 21.68], [8.462, 8.371, 23.25], [3.211, 1.363, 23.258], [7.336, 1.462, 19.435], [1.888, 7.899, 13.441], [7.205, 4.878, 21.664], [2.216, 1.465, 19.567], [4.362, 10.113, 23.683], [0.79, 6.673, 19.985], [9.608, 10.121, 23.676], [8.458, 1.371, 23.247], [7.202, 1.371, 21.661], [5.262, 1.612, 15.27], [5.911, 6.681, 19.996], [9.931, 1.374, 21.863], [4.676, 1.364, 21.861], [3.277, 6.913, 19.468], [7.913, 1.494, 14.924], [4.681, 4.867, 21.87], [3.211, 8.363, 23.259], [0.82, 3.098, 19.909], [4.842, 6.613, 18.186], [8.459, 4.87, 23.25], [10.239, 10.089, 17.65], [5.793, 10.116, 22.15], [6.993, 3.713, 15.617], [8.943, 0.938, 18.341], [6.126, 4.996, 17.971], [1.955, 1.375, 21.673], [4.679, 8.364, 21.868], [8.481, 6.505, 19.952], [7.169, 6.622, 23.629], [3.289, 3.197, 19.762], [0.55, 6.621, 22.158], [5.798, 6.617, 22.156], [3.214, 4.864, 23.263], [0.605, 5.419, 15.872], [6.728, 7.538, 17.735], [5.29, 6.723, 15.791], [3.582, 1.452, 17.848], [4.44, 0.361, 13.825], [6.616, 1.906, 17.495], [4.754, 3.196, 18.105], [7.94, 5.704, 14.17], [8.529, 3.105, 19.711], [10.098, 10.172, 15.687], [2.443, 6.212, 15.724], [8.243, 9.891, 14.112], [8.665, 3.616, 14.082], [0.846, 5.023, 17.965], [1.005, 9.966, 14.064], [3.586, 5.014, 17.935], [6.918, 9.073, 15.579], [8.014, 6.499, 12.205], [9.757, 6.713, 16.46], [0.376, 5.707, 13.88], [1.489, 8.861, 17.68], [7.434, 5.811, 16.248], [10.021, 2.991, 18.086], [4.513, 8.75, 17.128]]}, "structure_after_r2SCAN": {"cell_angstrom": [10.5, 10.5, 29.0], "elements": "Si O O Si O O O O O O O O O O Si O O O O Si O Si O Si O O O Si O O Si O Si Si O O O O O Si O O Si Si Si Si Si O O O O O O Si Si O O O Si Si Si Si O O O O O O Si Si O O O O Hf O O Hf Hf O O Hf O O O O O Hf Hf O O Hf Hf O O Hf O O O O O Hf O O O Hf Hf Hf O O Hf O O O Hf O O O O O O O O Hf O Hf Hf Hf Hf O O O O O O O O Hf Hf Hf Hf O O O Tm O Gd O O O O Gd Gd O Tm O O Tm O O O Tm Gd O", "tags": "10011111001101001000000010101101100110010001010000011001001111001111100122122122222111111222112121112121222112121222112211221121211122121222111111111111111111111111", "positions_angstrom": [[5.708, 5.074, 9.894], [6.033, 1.217, 6.351], [3.886, 8.082, 8.667], [3.295, 4.856, 11.774], [9.883, 0.436, 12.713], [10.257, 7.065, 11.577], [10.019, 0.461, 9.94], [6.543, 3.658, 10.126], [4.447, 2.524, 8.078], [1.002, 2.716, 5.314], [2.458, 0.786, 12.562], [8.502, 4.513, 11.756], [8.086, 0.843, 8.037], [1.452, 7.718, 9.778], [3.244, 1.565, 8.607], [6.092, 9.52, 7.883], [1.951, 5.672, 11.39], [9.304, 9.105, 8.086], [6.905, 5.936, 6.08], [1.547, 9.244, 5.918], [5.449, 5.414, 8.33], [9.769, 4.477, 8.547], [0.288, 3.91, 7.447], [2.596, 6.413, 6.041], [7.732, 9.927, 10.251], [10.462, 9.365, 5.639], [8.396, 2.032, 11.42], [6.982, 0.121, 7.053], [3.984, 5.655, 12.994], [4.225, 4.776, 10.483], [2.14, 1.703, 5.929], [6.478, 6.235, 10.66], [5.327, 8.55, 15.789], [4.805, 9.402, 8.854], [7.857, 9.764, 5.985], [9.006, 3.33, 9.335], [7.172, 8.602, 12.359], [8.753, 5.523, 7.857], [1.642, 5.239, 5.443], [2.191, 2.053, 11.59], [5.622, 3.816, 6.178], [9.032, 7.354, 6.022], [8.516, 5.862, 6.293], [6.539, 2.289, 15.684], [4.952, 2.414, 6.527], [9.855, 1.277, 11.347], [9.152, 8.893, 6.451], [4.192, 6.049, 6.022], [2.104, 0.169, 5.377], [2.278, 7.878, 5.336], [9.487, 4.816, 5.432], [2.827, 1.869, 10.116], [9.781, 8.418, 13.702], [5.515, 5.344, 6.694], [2.284, 7.912, 8.418], [5.237, 9.414, 10.419], [2.138, 6.531, 7.596], [2.01, 1.713, 7.565], [8.797, 10.306, 9.094], [0.271, 7.301, 13.152], [0.84, 6.418, 10.517], [8.054, 3.439, 10.647], [3.814, 0.082, 8.445], [1.738, 9.137, 7.522], [0.104, 5.372, 9.594], [0.592, 2.338, 11.428], [2.578, 10.623, 15.164], [2.89, 3.359, 12.265], [6.534, 9.716, 11.364], [0.465, 4.179, 5.857], [3.65, 2.209, 5.58], [6.103, 0.346, 12.454], [6.922, 10.298, 23.406], [1.674, 3.287, 23.423], [7.134, 8.407, 19.309], [1.674, 10.291, 23.411], [4.117, 6.784, 23.472], [1.814, 8.684, 19.473], [5.546, 3.287, 21.932], [9.361, 3.29, 23.469], [6.921, 3.294, 23.399], [0.301, 10.292, 21.94], [9.363, 6.794, 23.463], [8.484, 5.1, 17.796], [8.957, 8.68, 18.377], [0.93, 1.259, 17.7], [4.41, 8.855, 14.371], [3.44, 7.042, 14.226], [7.171, 4.918, 19.382], [1.674, 6.794, 23.422], [4.117, 3.282, 23.467], [0.303, 3.293, 21.948], [2.033, 5.125, 19.305], [5.785, 3.244, 19.748], [9.686, 5.041, 21.654], [2.803, 10.368, 17.068], [1.71, 8.539, 21.46], [0.44, 10.232, 19.838], [6.336, 10.255, 19.661], [2.995, 10.228, 19.283], [6.958, 8.541, 21.455], [9.643, 6.715, 18.337], [9.685, 8.543, 21.648], [10.079, 3.793, 15.615], [1.713, 5.044, 21.467], [8.216, 8.542, 23.037], [2.966, 1.534, 23.045], [7.105, 1.626, 19.254], [1.773, 7.986, 13.326], [6.96, 5.049, 21.45], [2.041, 1.664, 19.392], [4.117, 10.284, 23.47], [0.552, 6.849, 19.802], [9.363, 10.292, 23.462], [8.213, 1.542, 23.034], [6.957, 1.542, 21.448], [5.084, 1.869, 15.119], [5.674, 6.888, 19.8], [9.685, 1.545, 21.65], [4.43, 1.535, 21.648], [3.048, 7.07, 19.32], [7.765, 1.678, 14.8], [4.435, 5.038, 21.657], [2.966, 8.534, 23.045], [0.611, 3.257, 19.734], [4.604, 6.793, 18.023], [8.213, 5.041, 23.037], [10.044, 10.233, 17.575], [5.548, 10.288, 21.937], [6.853, 3.888, 15.493], [8.732, 1.07, 18.218], [5.918, 5.214, 17.804], [1.71, 1.546, 21.46], [4.434, 8.535, 21.654], [8.225, 6.674, 19.743], [6.923, 6.793, 23.416], [3.076, 3.395, 19.54], [0.304, 6.792, 21.945], [5.552, 6.788, 21.942], [2.969, 5.035, 23.05], [0.463, 5.562, 15.751], [6.455, 7.782, 17.518], [5.116, 6.88, 15.645], [3.406, 1.581, 17.725], [4.317, 0.488, 13.74], [6.457, 2.072, 17.33], [4.54, 3.379, 17.825], [7.792, 5.825, 14.04], [8.288, 3.264, 19.542], [9.942, 10.302, 15.608], [2.291, 6.32, 15.545], [8.11, 10.038, 14.07], [8.583, 3.74, 13.954], [0.638, 5.2, 17.817], [0.892, 10.066, 13.984], [3.355, 5.222, 17.748], [6.613, 9.434, 15.507], [7.922, 6.616, 12.106], [9.582, 6.841, 16.302], [0.163, 5.827, 13.776], [1.278, 8.993, 17.52], [7.24, 5.956, 16.086], [9.8, 3.123, 17.905], [4.209, 8.851, 17.0]]}, "notes_on_the_results": {"known_limit": "Where our DFT code holds a lanthanide's 4f shell in the core, it uses pslibrary's PAW files with an added f projector. That projector was set by agreement with VASP, so a repeat in VASP isn't wholly independent. "}, "run_times": ["melt and quench of 2 cells with the learned potential PET-MAD, 64 runs (164 atoms): 3,252 to 5,712 s each on 4 vCPUs (AMD EPYC, Intel Xeon).", "r²SCAN relaxation in VASP, 128 runs (164 atoms): 1,380 to 11,804 s each on 16 vCPUs (AMD EPYC, Intel Xeon).", "HSE06 single point in VASP, 4 runs (164 atoms): 1,364 to 2,276 s each on 16 vCPUs (AMD EPYC)."]}